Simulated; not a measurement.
{"formula": "CaMg14ZnO16", "space_group": "P4/mmm", "property": "dielectric response", "method": {"name": "r²SCAN perturbation theory, at 0 K", "program": "dft", "known_error": "In our tests against measurements, in r²SCAN, electronic permittivities of main-group and closed-shell compounds were typically 4% too high (65 crystals), and static ones under 20 were 4% off (85, mostly measured at room temperature)."}, "notes": ["But for a few atoms, the crystal's cell is nearly 16 copies of a smaller one. The smaller cell's bands and phonon branches are folded into this one's zone, so a gap may be direct, or a state or mode lie at Γ, only by that folding.", "The indices and the reflectance, at normal incidence, hold well below the gap and above the vibrations, and the polarisability is by Clausius and Mossotti's relation. A single permittivity is a mean over directions, and the single index and the reflectance follow from the mean electronic permittivity. The principal indices are listed lowest first, and the birefringence is their spread.", "Tensors have x along a and y in the plane of a and b, and a Born tensor is that of the atom at its site's listed position, with a row for each direction of the field. An element's sites are numbered in the structure's order.", "The listed frequencies are harmonic, at Γ and transverse, with each degenerate set given once. Stability away from Γ wasn't calculated.", "The remaining notes are on the crystal's structure and ground state.", "The gap in r²SCAN is typically 20 to 30% too narrow, by our tests."], "values": {"static_permittivity": 11.7, "electronic_permittivity": 3.16, "ionic_permittivity": 8.52, "refractive_index": 1.78, "principal_refractive_indices": [1.773, 1.773, 1.785], "birefringence": 0.011, "reflectance_below_the_gap": 0.078, "electronic_polarisability_Å3_per_formula_unit": 30.8, "static_permittivity_tensor": [[11.3, 0, 0], [0, 11.3, 0], [0, 0, 12.3]], "electronic_permittivity_tensor": [[3.15, 0, 0], [0, 3.15, 0], [0, 0, 3.18]], "born_charges_e": [{"site": "Ca", "mean": 2.32, "tensor": [[2.24, 0, 0], [0, 2.24, 0], [0, 0, 2.49]]}, {"site": "Mg1", "mean": 2.03, "tensor": [[2.13, 0, 0], [0, 1.98, 0], [0, 0, 1.98]]}, {"site": "Mg2", "mean": 2.0, "tensor": [[2.01, 0.09, 0], [0.09, 2.01, 0], [0, 0, 1.99]]}, {"site": "Mg3", "mean": 2.0, "tensor": [[2.0, 0, 0], [0, 1.98, 0], [0, 0, 2.01]]}, {"site": "Mg4", "mean": 2.01, "tensor": [[2.01, 0, 0], [0, 1.99, 0], [0, 0, 2.01]]}, {"site": "Zn", "mean": 2.24, "tensor": [[2.18, 0, 0], [0, 2.18, 0], [0, 0, 2.36]]}, {"site": "O1", "mean": -2.14, "tensor": [[-1.95, 0, 0], [0, -1.95, 0], [0, 0, -2.52]]}, {"site": "O2", "mean": -2.08, "tensor": [[-1.89, 0, 0], [0, -1.89, 0], [0, 0, -2.46]]}, {"site": "O3", "mean": -2.02, "tensor": [[-2.06, 0, 0], [0, -2.01, 0], [0, 0, -2.0]]}, {"site": "O4", "mean": -2.0, "tensor": [[-2.0, -0.04, 0], [-0.04, -2.0, 0], [0, 0, -2.0]]}, {"site": "O5", "mean": -2.05, "tensor": [[-2.13, 0, 0], [0, -2.02, 0], [0, 0, -1.99]]}, {"site": "O6", "mean": -2.05, "tensor": [[-2.22, 0, 0], [0, -1.95, 0], [0, 0, -1.98]]}], "infrared_active_frequencies_cm-1": [149, 170, 206, 211, 264, 284, 294, 296, 306, 319, 324, 342, 358, 363, 368, 383, 389, 390, 408, 414, 418, 440, 448, 461, 517, 524, 570, 582, 603, 659], "permittivity_that_each_adds": [0.06, 0.13, 0.27, 0.1, 0.15, 0.0, 0.0, 0.45, 0.0, 0.04, 0.18, 2.57, 1.99, 1.01, 0.07, 0.92, 0.14, 0.0, 0.15, 0.0, 0.01, 0.0, 0.0, 0.01, 0.0, 0.0, 0.04, 0.14, 0.01, 0.06], "other_optical_frequencies_cm-1": [210, 212, 215, 219, 242, 252, 281, 304, 309, 310, 315, 325, 332, 337, 354, 354, 355, 363, 370, 370, 372, 381, 396, 407, 408, 411, 412, 422, 455, 469, 471, 482, 488, 495, 577, 600, 641, 650], "highest_polar_longitudinal_frequency_cm-1": 730}, "structure": {"cell": {"a": 8.498, "c": 4.274}, "sites": [["Ca", "1a", 0, 0, 0], ["Mg", "2f", 0, 0.5, 0], ["Mg", "4j", 0.2535, 0.2535, 0], ["Mg", "4m", 0.256, 0, 0.5], ["Mg", "4o", 0.2509, 0.5, 0.5], ["Zn", "1c", 0.5, 0.5, 0], ["O", "1b", 0, 0, 0.5], ["O", "1d", 0.5, 0.5, 0.5], ["O", "2e", 0, 0.5, 0.5], ["O", "4k", 0.2505, 0.2505, 0.5], ["O", "4l", 0.2636, 0, 0], ["O", "4n", 0.2497, 0.5, 0]], "relaxed_in": "r²SCAN", "starting_structure": "a calculated one from the Materials Project"}, "ground_state": {"method": "r²SCAN", "program": "dft", "energy_above_hull_meV_per_atom": 42, "magnetic_order": "none"}, "notes_on_the_results": {"notes": ["Of the 8.52 that the ions add to the mean permittivity, 2.57 comes from the vibration at 342 cm⁻¹ (kinetic energy 56% O and 44% Mg), 1.99 from that at 358 cm⁻¹ (49% O and 46% Mg) and 1.01 from that at 363 cm⁻¹ (75% Mg and 25% O). The lowest vibration that adds 0.1 or more is at 170 cm⁻¹ (72% Zn and 16% Mg), and adds 0.13. The polar vibrations' mean frequency, weighted by what each adds and taken over inverse squares, is 331 cm⁻¹.", "The lowest optical vibration's kinetic energy is 73% Zn and 11% Mg, and the highest one's 79% O and 21% Ca.", "The structure's symmetry forbids piezoelectricity."]}, "run_times": {"this_property": ["r²SCAN DFPT Γ-point phonons, permittivity and Born charges with their ground state (32 atoms, 32 k-points, further k-points of its own for the field's response): 53 s on 16 vCPUs (AMD EPYC)."]}}